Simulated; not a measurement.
{"formula": "YSc3O6", "space_group": "P2_1/m", "property": "orbital make-up of the electronic states", "method": {"name": "r²SCAN, with Löwdin's projections of the states", "program": "our DFT code", "known_error": "In our tests on 61 crystals, our DFT code and VASP agreed within 0.05 eV on a centre and 1 point on a share nine times in ten, but another choice of orbitals often changes a share by 10 to 60% of itself, and typically moves a centre by 0.1 eV, or by 0.3 for an early metal's d and 0.7 for a metal's p."}, "notes": ["Our DFT code projects the states on free atoms' orbitals, made orthogonal by Löwdin's method, and our own script averages over energy, so counts and shares are approximate.", "A shell's centre is the mean energy of the middle 80% of its filled states, over all its element's atoms, and its marks are the means around their 10% and 90% points. Its count includes its share of the bonds, so a formally empty shell has one too.", "What a shell has below the lowest energy that is counted, as in the 2s bands of N, O and F, is left out, so its count can be short.", "Energies are from the valence-band top, and states are counted down to −12 eV. A shell may have gaps between its marks, so its centre is a mean and needn't be a level. Weight in a distant band can pull a mark far out, and the centre too.", "The shares of the highest filled and the lowest empty state are means over any states that are degenerate with them. Those within 0.3 eV can differ, since a flatter band nearby can outweigh that state.", "The rest of the states lies in shells that aren't named, such as most elements' outer s, or in no orbital, as between the atoms. Most metals' empty p shells aren't projected on, so their neighbours' counts and shares take in part of that weight.", "The d shells of Y and Sc are wide enough to take in part of the neighbours' states, so their weight in the filled states can be too high.", "The remaining notes are on the crystal's structure and ground state.", "The gap in r²SCAN is typically 20 to 30% too narrow, by our tests."], "values": {"filled_shells": {"Y 4d": {"electrons_per_atom": 1.2, "centre_eV": -2.61, "lower_mark_eV": -3.9, "upper_mark_eV": -1.1}, "Sc 3d": {"electrons_per_atom": 1.2, "centre_eV": -2.72, "lower_mark_eV": -3.9, "upper_mark_eV": -1.3}, "O 2p": {"electrons_per_atom": 5.0, "centre_eV": -2.18, "lower_mark_eV": -3.7, "upper_mark_eV": -0.8}}, "shares_within_0.3_eV_of_the_valence_band_top_percent": {"O 2p": 95, "Sc 3d": 2, "the rest": 2}, "shares_within_0.3_eV_of_the_conduction_band_bottom_percent": {"Sc 3d": 52, "Y 4d": 35, "O 2p": 10, "the rest": 3}, "shares_of_the_highest_filled_state_percent": {"O 2p": 97, "Sc 3d": 1, "the rest": 2}, "shares_of_the_lowest_empty_state_percent": {"Sc 3d": 50, "Y 4d": 37, "O 2p": 10, "the rest": 3}}, "structure": {"cell": {"a": 8.65, "b": 3.183, "c": 8.791, "beta": 108.04}, "sites": [["Y", "2e", 0.0567, 0.25, 0.1948], ["Sc", "2e", 0.1676, 0.25, 0.5907], ["Sc", "2e", 0.4519, 0.25, 0.3308], ["Sc", "2e", 0.677, 0.25, 0.0091], ["O", "2e", 0.1179, 0.25, 0.9559], ["O", "2e", 0.3975, 0.25, 0.5584], ["O", "2e", 0.465, 0.25, 0.102], ["O", "2e", 0.7219, 0.25, 0.7703], ["O", "2e", 0.7949, 0.25, 0.2573], ["O", "2e", 0.9243, 0.25, 0.5924]], "relaxed_in": "r²SCAN", "starting_structure": "a calculated one from the Alexandria database"}, "ground_state": {"method": "r²SCAN", "program": "our DFT code", "energy_above_hull_meV_per_atom": 42, "magnetic_order": "none"}, "run_times": {"this_property": ["Our DFT code, r²SCAN single point with density of states (20 atoms, 72 k-points, 833-point k-mesh for the density of states): 32 s on 16 vCPUs (AMD EPYC)."]}}